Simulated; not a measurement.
{"formula": "Ba2Ag", "space_group": "C2/m", "property": "phonon-limited electrical resistivity", "method": {"name": "An attempt at harmonic phonons and their coupling to each spin's electrons by linear response in PBEsol, without spin–orbit coupling", "program": "dft", "known_error": "It leaves out magnons and disorder of the spins, and in our tests it gave 0.24 to 0.79 times the measured resistivities of seven magnets that are ordered at 300 K, and Fe's current a polarisation of 21%, against 77% measured in a film (arXiv:2412.20531)."}, "notes": ["It's in PBEsol since we don't run r²SCAN's linear response on magnets."], "caution": "The crystal's structure or ground state is in some doubt; see the notes after the results.", "values": {"resistivity_300K_microohm_cm": null}, "structure": {"cell": {"a": 15.395, "b": 4.535, "c": 10.179, "beta": 128.55}, "sites": [["Ba", "4i", 0.0872, 0, 0.3988], ["Ba", "4i", 0.3314, 0, 0.9252], ["Ag", "4i", 0.39, 0, 0.3251]], "relaxed_in": "r²SCAN", "starting_structure": "a calculated one from the Alexandria database"}, "ground_state": {"method": "r²SCAN", "program": "dft", "energy_above_hull_meV_per_atom": 3, "magnetic_order": "ferromagnetic", "kind_of_order_is_decided_in_this_method": false}, "notes_on_the_results": {"notes": ["No value is given. PBEsol loses its moments, so the response would be of another state than the ground state's. Either state may be the real one.", "The remaining notes are on the crystal's structure and ground state.", "The magnetic order is undecided, since no order with opposed spins was tried. DFT often gives a metal weak moments that the real one lacks, so this one's may not be real."]}, "run_times": {"this_property": ["PBEsol single point (6 atoms, 40 k-points, spin-polarised): 13 s on 4 vCPUs (Intel Xeon).", "PBEsol relaxation (6 atoms, 135 k-points, 7 steps): 28 s on 4 vCPUs (Intel Xeon).", "PBEsol relaxation, 2 runs (6 atoms, 375 k-points): 15 s (5 steps) and 26 s (spin-polarised, 2 steps) on 16 vCPUs (Intel Xeon).", "Together these used 14 vCPU-minutes."]}}